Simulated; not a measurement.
{"title": "Diffusion of Mo through Nb₄N₃, by Nb vacancies", "series": ["Guests in Nb₄N₃, on the Nb site", "Mo in conducting nitrides, on a metal's site"], "method": "Plane-wave PAW DFT in our DFT code, in a neutral periodic cell of the ideal crystal, of fixed size, at 0 K, with no zero-point energy or spin–orbit coupling. The learned potential PET-OMat-S 1.0 proposed starting structures, and gives none of the values. r²SCAN relaxed them with quicker settings: a 2×2×2 k-mesh, a smearing of 0.2 eV, coarser grids, larger cores for a host's late metals, and plane waves that fade out around 390 eV. r²SCAN's energies are single points at those structures, on a 6×6×6 mesh (interpolated from a coarser one) with that cutoff at 510 eV and a search for lower electronic and magnetic states, and are extrapolated from a smearing of 0.1 eV to none. PBEsol, RPBE and optB86b-vdW gave single points on the coarse mesh, with spin only where r²SCAN has moments and with those structures stretched to each one's own lattice, and take r²SCAN's correction for the mesh. HSE06 did likewise at r²SCAN's lattice, for r²SCAN's lowest form and highest saddle alone, though a hybrid on so coarse a mesh is unreliable in a conductor.", "search": "The potential found 27 forms and tried 98 paths between them. r²SCAN then made 18 relaxations, screened the saddles that could matter by single points, and made 10 climbing-image elastic bands, from bent starts. No saddle's vibrations were calculated. The search allows one vacancy, within 5.5 Å of the guest, and at most one host atom on a wrong site, so it leaves out clusters of vacancies. This is diffusion through the perfect lattice, while in a real film grain boundaries are often much faster.", "definitions": "The migration barrier is the highest saddle of the lowest path found on which the guest can travel without end, over the defect's lowest form. The pair has to travel as a whole, so the vacancy must also get round the guest, or leave it and come back. A binding energy is positive where the two attract. The activation energies are the highest saddle over the lone guest on its site, with and without the cost of making the vacancy, and hold at low temperature while few guests are paired. But where a vacancy costs less than the binding energy, most guests on these sites are paired in equilibrium, so the one with equilibrium vacancies counts from the pair, and equals the migration barrier. Clusters aren't allowed for. A guest that prefers another sort of site has to pay that difference too. A removed host atom goes to a reservoir at either of two limits. Each is where the host meets that pure element (body-centred cubic Nb; N₂ gas) or, if that comes first, where the other element's vacancies cost nothing. Each method has its own limits, which are named as in r²SCAN. These are outer bounds, which ignore antisites, the host's other compounds and any that the guest would form. A relaxation volume is by how much the defect would swell the crystal at a fixed shape (which the bulk modulus also assumes), and directions are on the conventional cell's three axes.", "known_errors": "Against measurements, the main method's activation energies with equilibrium vacancies, taken at a pure element's chemical potential or midway between the two and not at these records' narrower limits, were 51% off on average (2.25 eV, and at worst 101% too high, for Mo in MoSi₂) for 10 cases in TiC, ZrC, NbC, NiAl, MoSi₂, TiSi₂, CoSi₂ and TiN, and 9 were too high. That misses our mark for the values. The other functionals erred alike. The cell's size and the search's limits explain a part. The rest, which wasn't tested, is probably that real samples are off stoichiometry, and diffuse by clusters of defects or along boundaries. So diffusion in a real film may be many decades faster. The barrier wasn't checked apart from the other terms. In tests, a final mesh 1.6 times as dense moved 9 barriers by 0.01 eV on average (0.4% of their size, and 0.03 eV at most), and 21 vacancies' formation energies by 0.03 eV on average (1.4% of their size, and 0.13 eV at most). Cells of twice the size moved 14 barriers by 0.09 eV on average (3.0% of their size, and 0.39 eV at most), and 12 vacancies' formation energies by 0.07 eV on average (2.3% of their size, and 0.29 eV at most). VASP in our DFT code's place moved 7 barriers by 0.01 eV on average (0.3% of their size, and 0.02 eV at most), and 4 vacancies' formation energies by 0.01 eV on average (0.3% of their size, and 0.02 eV at most). The search can miss a lower path or form. Of 53 routes that a test searched again, twice as hard and with other potentials, 4 ended with a saddle or a resting form over 0.1 eV lower, and 2 with one that much higher, by up to 23% of the barrier. Binding energies are less sure in proportion. The denser mesh moved 7 of them by 0.03 eV on average (9% of their size, and 0.06 eV at most), and the larger cells moved 10 by 0.04 eV (10%, and 0.14 eV at most).", "host": {"name": "Nb₄N₃", "structure": "Nb₄N₃ type, which is rock salt with ordered vacancies on a quarter of the nitrogen sites", "space_group": "I4/mmm (139)", "r²SCAN lattice constants, Å": [4.396, 4.396, 8.615], "r²SCAN bulk modulus, GPa": 299, "supercell": "112 sites, at least 12.31 Å from their images", "formation energy, eV per atom": {"r²SCAN": -1.13, "PBEsol": -1.17, "RPBE": -0.84, "optB86b-vdW": -1.16}, "r²SCAN mean Bader charges, e": {"Nb": 1.36, "N": -1.82}, "r²SCAN chemical potentials, in eV from the pure elements'": {"Nb-rich (where N vacancies cost nothing)": {"Nb": -0.1, "N": -2.51}, "N-rich (where Nb vacancies cost nothing)": {"Nb": -1.73, "N": -0.34}}}, "values": {"migration barrier, eV": {"r²SCAN": 3.55, "PBEsol": 3.53, "RPBE": 3.39, "optB86b-vdW": 3.45, "HSE06": 3.82}, "vacancy's formation energy, eV": {"against pure Nb": {"r²SCAN": 1.73, "PBEsol": 2.21, "RPBE": 1.45, "optB86b-vdW": 2.07}, "Nb-rich (where N vacancies cost nothing)": {"r²SCAN": 1.63, "PBEsol": 2.2, "RPBE": 1.37, "optB86b-vdW": 2.05}, "N-rich (where Nb vacancies cost nothing)": {"r²SCAN": 0.0, "PBEsol": 0.16, "RPBE": 0.0, "optB86b-vdW": 0.04}}, "activation energy with equilibrium vacancies, eV": {"Nb-rich (where N vacancies cost nothing)": {"r²SCAN": 5.16, "PBEsol": 5.73, "RPBE": 4.76, "optB86b-vdW": 5.5}, "N-rich (where Nb vacancies cost nothing)": {"r²SCAN": 3.55, "PBEsol": 3.7, "RPBE": 3.39, "optB86b-vdW": 3.49}}, "binding energy of the lowest pair, eV": {"r²SCAN": 0.02, "PBEsol": -0.01, "RPBE": 0.0, "optB86b-vdW": 0.0}, "activation energy at a fixed concentration of vacancies, eV": {"r²SCAN": 3.53, "PBEsol": 3.54, "RPBE": 3.39, "optB86b-vdW": 3.45}, "the path's highest hop that moves the guest": {"in which": "the guest moves 3.03 Å", "its top over the lowest pair, eV": {"r²SCAN": 3.22, "PBEsol": 3.26, "RPBE": 3.02, "optB86b-vdW": 3.14}}, "directions": "That barrier is for travel within the (0 0 1) plane or any equivalent. A vacancy that goes further than 5.5 Å from the guest wasn't tried, and might open more directions at that barrier.", "migration barrier in all three dimensions (an upper bound), eV": {"r²SCAN": 4.49, "PBEsol": 4.64, "RPBE": 4.2, "optB86b-vdW": 4.49}, "agreement": "r²SCAN, PBEsol, RPBE and optB86b-vdW put the migration barrier from 3.39 to 3.55 eV, a spread of 5% of r²SCAN's value."}, "rates": {"about": "Each is log₁₀ of a rate in s⁻¹, as ν exp(−E/kT) with that functional's energy. ν is 4.3 THz, the frequency in a sine-shaped well of the limiting hop's r²SCAN height, length and mass. That leaves out the entropy and the number of equivalent hops, which can add two or more decades, and an error of 0.1 eV is 0.75 decades at 400 °C.", "one pair's passages over the highest saddle": {"100 °C": {"r²SCAN": -35.3, "PBEsol": -35.0, "RPBE": -33.1, "optB86b-vdW": -34.0}, "400 °C": {"r²SCAN": -13.9, "PBEsol": -13.8, "RPBE": -12.7, "optB86b-vdW": -13.2}, "800 °C": {"r²SCAN": -4.0, "PBEsol": -3.9, "RPBE": -3.3, "optB86b-vdW": -3.6}}}, "the lowest form, in r²SCAN": {"form": "The guest is on a site of Nb, 0.1 Å from its centre. Empty site: Nb (3.1 Å from the guest).", "guest's nearest atoms' distances, Å": {"N": [2.13, 2.15, 2.17, 2.17]}, "guest's Bader charge, e": 0.85, "guest's Bader volume, Å³": 15.3, "guest's moment, μB": 0.0, "relaxation volume, Å³": -5.7, "atoms around the guest (x y z from it, Å)": "N 0.00 0.06 2.13; N 0.00 0.10 -2.14; N 2.17 0.10 -0.04; N -2.17 0.10 -0.04; Nb 0.00 -2.09 -2.07; Nb 0.00 -2.15 2.05; Nb 2.17 -2.09 -0.02; Nb -2.17 -2.09 -0.02; Nb 2.14 0.15 2.16; Nb -2.14 0.15 2.16; Nb 0.00 2.29 -2.06; Nb -2.19 0.10 -2.27; Nb 2.19 0.10 -2.27; Nb 2.20 2.28 0.00; Nb -2.20 2.28 0.00"}, "the highest saddle, in r²SCAN": {"on a hop in which": "an atom of Nb moves 3.0 Å", "that atom's nearest atoms' distances, Å": {"N": [2.06, 2.48, 2.54, 2.58, 2.64], "Nb": [2.64, 2.66]}, "guest's nearest atoms' distances, Å": {"N": [2.13, 2.21, 2.21, 2.23, 2.29]}, "guest's Bader charge, e": 1.02, "guest's Bader volume, Å³": 13.4, "guest's moment, μB": 0.0, "relaxation volume, Å³": -4.8, "atoms around the guest (x y z from it, Å)": "N 2.13 0.00 -0.02; N -0.13 2.20 0.13; N -0.13 -2.21 0.14; N -2.23 0.00 0.07; N -0.10 0.00 2.29; Nb 0.90 -0.03 -2.80; Nb 2.07 -2.12 0.13; Nb 2.07 2.12 0.13; Nb -0.13 2.29 -1.98; Nb -0.14 -2.30 -1.97; Nb 2.06 0.00 2.25; Nb -2.25 0.00 -2.08; Nb -0.10 2.19 2.26; Nb -0.10 -2.19 2.26; Nb -2.27 0.00 2.22; Nb -2.33 2.19 0.18; Nb -2.33 -2.19 0.19"}, "path": {"about": "Energies here are r²SCAN's with the quicker settings, over form A, which is the lowest with the final ones. These hops can be repeated without end, and each round advances the guest by 3.11 Å along [1 -1 0] on average.", "forms": {"A": {"energy, eV": 0.0, "form": "The guest is on a site of Nb, 0.1 Å from its centre. Empty site: Nb (3.1 Å from the guest)."}, "B": {"energy, eV": 1.05, "form": "The guest is on a site of Nb, 0.25 Å from its centre. Empty site: Nb (3.0 Å from the guest)."}, "C": {"energy, eV": 0.32, "form": "The guest is on a site of Nb, 0.13 Å from its centre. Empty site: Nb (4.0 Å from the guest)."}, "D": {"energy, eV": 0.59, "form": "The guest is on a site of Nb, 0.12 Å from its centre. Empty site: Nb (3.2 Å from the guest)."}, "E": {"energy, eV": 0.03, "form": "The guest is on a site of Nb, 0.04 Å from its centre. Empty site: Nb (5.3 Å from the guest)."}, "F": {"energy, eV": 0.51, "form": "The guest is on a site of Nb, 0.05 Å from its centre. Empty site: Nb (4.4 Å from the guest)."}}, "hops": [{"from": "A", "to": "B", "in which": "the guest moves 3.03 Å", "top, eV": 3.29}, {"from": "B", "to": "C", "in which": "an atom of Nb moves 3.0 Å", "top, eV": 3.59}, {"from": "C", "to": "B", "in which": "an atom of Nb moves 3.0 Å", "top, eV": 3.59}, {"from": "B", "to": "A", "in which": "the guest moves 3.03 Å", "top, eV": 3.29}, {"from": "A", "to": "D", "in which": "an atom of Nb moves 2.95 Å", "top, eV": 2.99}, {"from": "D", "to": "E", "in which": "an atom of Nb moves 3.02 Å", "top, eV": 3.26}, {"from": "E", "to": "F", "in which": "an atom of Nb moves 3.0 Å", "top, eV": 3.2}, {"from": "F", "to": "E", "in which": "an atom of Nb moves 3.0 Å", "top, eV": 3.2}, {"from": "E", "to": "D", "in which": "an atom of Nb moves 3.02 Å", "top, eV": 3.26}, {"from": "D", "to": "A", "in which": "an atom of Nb moves 2.95 Å", "top, eV": 2.99}]}, "run_times": ["r²SCAN relaxation of the perfect supercell, in our DFT code (112 atoms): 61 s on 16 vCPUs (AMD EPYC).", "r²SCAN single points at the full cutoff, on the fine mesh with a search for lower electronic states, and on the coarse mesh, in our DFT code, 9 runs (111 to 112 atoms): 487 to 1,121 s each on 16 vCPUs (AMD EPYC, Intel Xeon).", "single points in PBEsol, RPBE, optB86b-vdW, in our DFT code, 4 runs (111 to 112 atoms): 123 to 6,868 s each on 8 vCPUs (AMD EPYC, AMD EPYC 9755, Intel Xeon).", "relaxations of a reference crystal or molecule in each functional, in our DFT code, 8 runs (1 to 7 atoms): 6 to 106 s each on 8 vCPUs (AMD EPYC).", "a search for forms and paths with the learned potential PET-OMat-S 1.0, which only proposes structures (111 atoms): 672 s on 8 vCPUs (AMD EPYC).", "a stretch of the search for the lowest path, which is many r²SCAN relaxations and elastic bands, in our DFT code, 6 runs (111 atoms): 2,057 to 4,626 s each on 16 vCPUs (AMD EPYC, AMD EPYC 9755, Intel Xeon).", "single points in HSE06, in our DFT code (111 atoms): 48 s on one H100.", "a search for single sites' forms with the learned potential PET-OMat-S 1.0, which only proposes structures, 2 runs (111 to 112 atoms): 123 to 933 s each on 4 vCPUs (AMD EPYC).", "r²SCAN relaxations of one site, in our DFT code, 2 runs (111 to 112 atoms): 590 to 1,209 s each on 8 vCPUs (AMD EPYC, Intel Xeon)."]}